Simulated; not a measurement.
{"material": "amorphous Ge₂₂Te₄₃S₃₅", "family": "infrared chalcogenide glasses", "design": {"base": "Te", "second": "Ge", "second_percent": 22, "third": "S", "third_percent": 35, "fourth": null, "fourth_percent": 0}, "nominal_atomic_percent": {"Ge": 22.0, "S": 35.0, "Te": 43.0}, "method": "One cell of this glass, which learned potentials quenched from the melt and DFT then relaxed. One cell's values scatter about the glass's. The melts were cooled under a load, which was chosen to bring six trial glasses near their measured densities. So fast a quench leaves more disorder than a real glass has, and the composition may really crystallise or unmix. VASP then calculated the cells in r²SCAN+rVV10 at one k-point, without spin. A cell counts as relaxed if no force is over 0.15 eV/Å. A learned potential proposes how the ions follow a strain or a field, and directions in which it slides are pinned. That can leave one cell's modulus a fifth too high. The moduli are Voigt's averages, an upper bound. Neighbours are counted within 0.4 Å of the sum of their covalent radii but not across four-membered rings, and their means are over the atoms. The mean bond length averages each kind of bond's median. The formation energy is from the elements' crystals and molecules, whose runs had their own cutoff and k-meshes, with no correction. The electrons' responses are plain r²SCAN's. The spectrum is of independent electrons on a finer mesh, with the empty bands raised by HSE06's shift. Tauc's line is fitted where α is 100,000 to 400,000 per cm. The index is at 1550 nm, from that spectrum alone. The index leaves out the defects' absorption, below the Tauc gap or under 0.25 eV in r²SCAN. A nearly gapless cell's index can be a fifth from the others'.", "check_against_measurements": {"summary": "Against measurements on chalcogenide films and glasses, this method's mean error, and its root-mean-square error in a change, were: density 3% low and 4% (32 cases, and 1 with no value); Young's modulus 14% low and 20% (32 cases); index 7% high and 11% (18 cases); dielectric constant κ 4% high and 24% (8 cases, and 2 with no value); Tauc gap 22% low and 29% (27 cases). Over amorphous materials of all sorts, they were 1% high and 2% for 50 bond lengths, and 1% high and 13% for 53 coordination numbers. Between like materials the Tauc gap did no better than predicting no change. There were too few cases to judge dielectric constant κ. No formation energy or thermal conductivity was compared.", "properties": {"density": {"bar": "met", "least_change_taken_as_resolved": "10%"}, "Young's modulus": {"bar": "missed, with an error in a change of 20%, against a bar of 13% and 44% for predicting no change", "least_change_taken_as_resolved": "22%"}, "refractive index": {"bar": "missed, with an error in a change of 11%, against a bar of 3.5% and 22% for predicting no change", "least_change_taken_as_resolved": "13%"}, "mean bond length": {"bar": "missed, with an error in a change of 2.7% among films, against a bar of 2% and 22% for predicting no change", "least_change_taken_as_resolved": "4%"}, "mean coordination number": {"bar": "missed, with an error in a change of 13% (15% among films), against a bar of 10% and 69% for predicting no change", "least_change_taken_as_resolved": "17%"}}, "failed": {"Tauc gap, between like materials": "an error in a change of 29%, against a bar of 9% and 24% for predicting no change"}}, "caution": "Some of these results are doubtful; see the notes after them.", "atoms_in_the_cell": {"Ge": 22, "S": 35, "Te": 43}, "density_g_per_cm3": 4.351, "youngs_modulus_gpa": 19.804, "mean_coordination": 2.48, "mean_bond_length_angstrom": 2.458, "formation_energy_ev_per_atom": -0.104, "refractive_index": 3.128, "tauc_gap_ev": 0.975, "bulk_modulus_gpa": 14.361, "shear_modulus_gpa": 7.796, "hse06_gap_between_levels_at_gamma_ev": 1.199, "failures": ["It gave no response to a field. Its Born charges missed their sum rule by over 0.1 e an atom, as a stalled run's can, and it is left out."], "structure_from_the_learned_potential": {"cubic_cell_side_angstrom": 14.705, "positions_angstrom": {"Ge": [[12.904, 2.738, 9.689], [14.133, 0.243, 11.918], [9.166, 3.022, 13.624], [0.494, 2.979, 13.844], [7.008, 12.651, 10.569], [9.45, 2.999, 4.668], [8.077, 5.555, 11.422], [1.261, 8.759, 0.667], [8.442, 1.364, 1.773], [5.751, 9.851, 12.019], [2.805, 1.152, 12.029], [2.502, 9.942, 7.908], [8.084, 8.347, 14.107], [9.162, 10.269, 11.517], [3.155, 11.331, 2.071], [5.532, 14.044, 1.912], [13.877, 10.771, 3.08], [11.233, 1.874, 6.781], [11.218, 4.429, 11.396], [3.418, 8.009, 9.984], [3.724, 2.164, 0.465], [5.149, 0.469, 9.007]], "S": [[14.359, 1.074, 9.835], [7.329, 6.369, 13.364], [1.517, 1.786, 0.715], [6.768, 0.171, 10.534], [8.603, 12.346, 12.128], [4.491, 1.265, 2.377], [9.98, 0.935, 13.614], [1.878, 3.217, 12.111], [3.358, 9.235, 1.313], [4.386, 12.58, 0.663], [7.377, 9.171, 10.654], [4.571, 9.194, 8.474], [11.454, 2.019, 4.529], [10.866, 4.472, 13.602], [7.387, 14.366, 0.731], [10.048, 6.143, 10.568], [9.277, 2.982, 6.899], [3.131, 5.838, 9.571], [6.672, 5.718, 9.72], [13.346, 4.655, 10.75], [5.06, 11.862, 11.4], [1.427, 14.165, 12.535], [12.93, 3.126, 7.492], [10.821, 2.441, 10.408], [3.145, 1.071, 9.833], [9.503, 5.044, 3.861], [4.569, 1.065, 13.37], [7.901, 3.329, 11.811], [13.369, 1.785, 13.341], [7.83, 1.643, 3.901], [7.963, 3.308, 0.762], [4.049, 8.391, 12.09], [9.983, 9.159, 13.277], [1.358, 8.737, 9.44], [6.448, 9.879, 14.127]], "Te": [[0.295, 4.185, 5.225], [6.202, 13.03, 4.183], [8.414, 7.789, 1.923], [3.593, 11.57, 4.637], [14.504, 8.22, 2.813], [11.535, 5.084, 2.429], [11.969, 6.61, 6.998], [4.774, 4.653, 10.851], [7.368, 10.477, 2.959], [0.319, 10.772, 14.039], [5.819, 2.278, 7.284], [8.6, 13.908, 7.013], [5.847, 9.135, 4.954], [11.306, 7.857, 2.111], [14.425, 11.936, 5.353], [7.982, 11.561, 8.303], [13.329, 14.262, 4.371], [4.706, 12.908, 7.743], [0.097, 6.314, 6.964], [1.124, 0.835, 3.953], [14.077, 5.277, 14.422], [8.965, 7.741, 7.505], [5.609, 4.876, 2.749], [10.927, 0.946, 1.161], [12.522, 9.246, 6.267], [10.517, 12.542, 4.223], [1.565, 5.081, 2.96], [2.098, 12.445, 8.519], [1.355, 6.951, 13.483], [12.519, 12.958, 11.912], [11.185, 14.305, 8.008], [12.821, 9.011, 11.046], [9.877, 9.998, 5.704], [0.729, 12.349, 1.554], [3.243, 3.182, 6.615], [4.352, 4.695, 0.325], [7.22, 6.838, 5.572], [1.849, 0.819, 6.601], [11.559, 11.316, 1.994], [14.381, 11.235, 10.649], [3.693, 6.392, 4.113], [10.784, 10.072, 9.512], [1.808, 9.26, 5.503]]}}, "structure_relaxed_by_dft": {"cubic_cell_side_angstrom": 14.631, "positions_angstrom": {"Ge": [[12.877, 2.667, 9.592], [14.171, 0.164, 11.799], [9.133, 2.967, 13.552], [0.496, 2.926, 13.704], [7.025, 12.552, 10.537], [9.404, 3.031, 4.647], [8.106, 5.582, 11.393], [1.08, 8.746, 0.71], [8.375, 1.34, 1.782], [5.757, 9.802, 12.043], [2.877, 1.156, 11.911], [2.545, 9.908, 7.912], [8.093, 8.335, 14.135], [9.19, 10.213, 11.528], [2.993, 11.395, 2.027], [5.45, 14.092, 1.924], [13.717, 10.72, 3.153], [11.212, 1.832, 6.713], [11.203, 4.36, 11.336], [3.436, 7.946, 10.016], [3.724, 2.239, 0.384], [5.219, 0.469, 8.968]], "S": [[14.364, 1.016, 9.718], [7.378, 6.326, 13.384], [1.537, 1.76, 0.659], [6.793, 0.169, 10.542], [8.612, 12.287, 12.14], [4.555, 1.481, 2.33], [9.944, 0.871, 13.544], [1.887, 3.194, 11.979], [3.207, 9.377, 1.097], [4.261, 12.664, 0.678], [7.399, 9.104, 10.682], [4.597, 9.159, 8.545], [11.402, 2.036, 4.452], [10.859, 4.396, 13.562], [7.333, 14.254, 0.753], [10.095, 6.149, 10.552], [9.276, 2.973, 6.891], [3.19, 5.775, 9.531], [6.718, 5.727, 9.658], [13.337, 4.569, 10.676], [5.056, 11.804, 11.426], [1.552, 14.06, 12.433], [12.944, 3.051, 7.391], [10.777, 2.4, 10.297], [3.211, 1.167, 9.713], [9.312, 5.045, 3.743], [4.642, 1.114, 13.257], [7.924, 3.337, 11.703], [13.32, 1.679, 13.214], [7.804, 1.609, 3.924], [7.871, 3.263, 0.728], [4.085, 8.289, 12.122], [10.008, 9.121, 13.309], [1.365, 8.664, 9.401], [6.438, 9.84, 14.164]], "Te": [[0.388, 4.076, 5.076], [6.031, 13.155, 4.257], [8.385, 7.93, 2.059], [3.445, 11.477, 4.623], [14.448, 8.122, 2.931], [11.297, 5.059, 2.303], [11.839, 6.413, 6.908], [4.853, 4.632, 10.805], [7.217, 10.669, 3.228], [14.456, 10.667, 14.154], [5.869, 2.225, 7.178], [8.546, 13.835, 7.025], [5.565, 9.065, 5.001], [11.198, 7.893, 2.219], [14.147, 11.824, 5.474], [8.045, 11.428, 8.244], [13.288, 14.194, 4.376], [4.76, 12.788, 7.808], [0.071, 6.159, 6.853], [1.25, 0.498, 3.821], [13.94, 5.218, 14.26], [8.857, 7.534, 7.409], [5.587, 5.186, 2.445], [10.857, 0.903, 1.169], [12.379, 9.096, 6.345], [10.338, 12.479, 4.22], [1.481, 5.115, 2.779], [2.083, 12.448, 8.425], [1.187, 7.003, 13.384], [12.6, 12.77, 11.706], [11.156, 14.211, 7.973], [12.84, 8.888, 11.133], [9.733, 9.87, 5.687], [0.534, 12.392, 1.591], [3.347, 3.248, 6.425], [4.27, 4.768, 0.094], [6.892, 6.705, 5.672], [2.023, 0.847, 6.441], [11.411, 11.282, 1.991], [14.554, 11.012, 10.576], [3.588, 6.568, 3.854], [10.849, 9.954, 9.539], [1.806, 9.15, 5.536]]}}, "notes_on_the_results": {"known_limit": "A later test found that the cells of amorphous Ge₂₂Te₄₃S₃₅ have partly unmixed. On average, Te is 67% of the atoms in a cell's richer half and 22% in the other, where a random mix would give about 51% and 35%. The means over the cells may therefore depend on their size, and needn't be a uniform film's. "}, "run_times": ["melt and quench on a learned NEP in LAMMPS, and an anneal on PET-MAD-S 1.6, 6 runs (100 atoms): 1,112 to 1,171 s each on 4 vCPUs (AMD EPYC).", "r²SCAN+rVV10 relaxation in VASP, 6 runs (100 atoms): 640 to 2,071 s each on 16 vCPUs (AMD EPYC, Intel Xeon).", "r²SCAN response to a field in VASP, with no result: 148 s on 16 vCPUs (AMD EPYC).", "r²SCAN+rVV10 elastic constants in VASP, 6 runs (100 atoms): 865 to 2,095 s each on 16 vCPUs (AMD EPYC, Intel Xeon).", "HSE06 levels in VASP, 4 runs (100 atoms): 163 to 359 s each on 16 vCPUs (AMD EPYC).", "r²SCAN optical spectrum in VASP, 4 runs (100 atoms): 491 to 1,367 s each on 16 vCPUs (AMD EPYC, Intel Xeon).", "r²SCAN response to a field in VASP, 3 runs (100 atoms): 2,900 to 4,279 s each on 16 vCPUs (AMD EPYC, Intel Xeon).", "r²SCAN+rVV10 force constants in VASP, 2 runs (100 atoms): 846 to 888 s each on 16 vCPUs (AMD EPYC)."]}